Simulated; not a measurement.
{"formula": "NaNbO3", "space_group": "Pmc2_1", "property": "effective masses", "method": {"name": "r²SCAN without spin–orbit coupling or phonons, as the bare bands' conductivity masses, averaged over each edge's carriers at 300 K", "program": "The DFT code and BoltzTraP2 26.3.1", "known_error": "We have no test on bands as narrow as its holes', whose masses depend strongly on the functional, and whose real carriers often hop as small polarons, while in our tests the electrons' masses of 12 semiconductors were 8% off HSE06's."}, "notes": ["A carrier's mass is the harmonic mean over directions.", "The distance to the next band is the least at one k-point, among the states within 0.1 eV of the edge.", "The remaining notes are on the crystal's structure and ground state.", "The gap in r²SCAN is typically 20 to 30% too narrow, by our tests."], "values": {"electron_mass_mₑ": 0.62, "electron_masses_by_direction_mₑ": {"along a": 0.4, "along c": 0.79, "along b": 0.93}, "electron_density_of_states_mass_mₑ": 0.63, "effective_density_of_conduction_states_at_300_K_per_cm3": 1.3e+19, "conduction_bottom_at": "Γ", "distance_to_the_next_conduction_band_eV": 0.32, "hole_mass_mₑ": 3.6, "hole_masses_by_direction_mₑ": {"along a": 2.5, "along b": 4.5, "along c": 4.8}, "hole_density_of_states_mass_mₑ": 8.2, "effective_density_of_valence_states_at_300_K_per_cm3": 5.9e+20, "valence_top_at": "Γ", "distance_to_the_next_valence_band_eV": 0.0}, "structure": {"cell": {"a": 7.735, "b": 5.51, "c": 5.579}, "sites": [["Na", "2a", 0, 0.2392, 0], ["Na", "2b", 0.5, 0.2405, 0.0354], ["Nb", "4c", 0.2506, 0.2564, 0.5156], ["O", "2a", 0, 0.1854, 0.4886], ["O", "2b", 0.5, 0.3172, 0.4646], ["O", "4c", 0.2174, 0.4591, 0.1947], ["O", "4c", 0.2847, 0.0417, 0.7726]], "relaxed_in": "r²SCAN", "starting_structure": "a calculated one from the Materials Project"}, "ground_state": {"method": "r²SCAN", "program": "dft", "energy_above_hull_meV_per_atom": 0, "magnetic_order": "none"}, "run_times": {"this_property": ["r²SCAN single point with band energies, 6 runs (20 atoms, 36 k-points): from 10 s (bands at 50 k-points) to 36 s (bands at 320 k-points) on 16 vCPUs (AMD EPYC), summing to 2.1 min.", "BoltzTraP2, band interpolation and Boltzmann transport (20 atoms, 8 bands, 645 irreducible k-points): 20 s on 4 vCPUs (AMD EPYC).", "Together these used 35 vCPU-minutes."]}}